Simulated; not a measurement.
{"material": "amorphous Ta₅₄Nb₄₆ oxide", "family": "optical oxide films and glasses", "design": {"base": "Ta", "second": "Nb", "second_percent": 46, "third": null, "third_percent": 0, "fourth": null, "fourth_percent": 0}, "nominal_atomic_percent": {"Nb": 13.14, "O": 71.43, "Ta": 15.43}, "method": "One cell of this glass, which learned potentials quenched from the melt and DFT then relaxed. One cell's values scatter about the glass's. Springs kept the hot anions from pairing. So fast a quench leaves more disorder than a real glass has, and the composition may really crystallise or unmix. VASP then calculated the cells in r²SCAN+rVV10 at one k-point, without spin. A cell counts as relaxed if no force is over 0.15 eV/Å. A learned potential proposes how the ions follow a strain or a field, and directions in which it slides are pinned. That can leave one cell's modulus a fifth too high. The moduli are Voigt's averages, an upper bound. Neighbours are counted within 1.32 times the cation's usual distance to its three nearest anions, and their means are over the cations. The mean bond length averages each kind of bond's median. The formation energy is from the elements' crystals and molecules, whose runs had their own cutoff and k-meshes, with no correction. The electrons' responses are plain r²SCAN's. The spectrum is of independent electrons on a finer mesh, with the empty bands raised by HSE06's shift. Tauc's line is fitted where α is 30,000 to 200,000 per cm, and no gap is given where it ends well below the cells' lowest transitions. The index is at 633 nm, from ε∞ in a finite field, with that spectrum's dispersion.", "check_against_measurements": {"summary": "Against measurements on dense films and bulk glasses of oxides and oxynitrides, this method's mean error, and its root-mean-square error in a change, were: density 1% low and 5% (45 cases); Young's modulus 18% low and 21% (29 cases); index 1% high and 3% (34 cases); dielectric constant κ 3% low and 37% (76 cases); Tauc gap 13% low and 23% (31 cases, and 1 with no value). Over amorphous materials of all sorts, they were 1% high and 2% for 50 bond lengths, and 1% high and 13% for 53 coordination numbers. No formation energy or thermal conductivity was compared.", "properties": {"density": {"bar": "met", "least_change_taken_as_resolved": "12%"}, "Young's modulus": {"bar": "missed, with an error in a change of 21% (23% among films), against a bar of 11% and 64% for predicting no change", "least_change_taken_as_resolved": "26%"}, "refractive index": {"bar": "missed, with an error in a change of 4.1% among films, against a bar of 3.5% and 19% for predicting no change", "least_change_taken_as_resolved": "7%"}, "dielectric constant κ": {"bar": "missed, with an error in a change of 37% (45% among films), against a bar of 15% and 90% for predicting no change", "least_change_taken_as_resolved": "57%"}, "Tauc gap": {"bar": "missed, with an error in a change of 23%, against a bar of 9% and 39% for predicting no change", "least_change_taken_as_resolved": "26%"}, "mean bond length": {"bar": "missed, with an error in a change of 2.7% among films, against a bar of 2% and 22% for predicting no change", "least_change_taken_as_resolved": "4%"}, "mean coordination number": {"bar": "missed, with an error in a change of 13% (15% among films), against a bar of 10% and 69% for predicting no change", "least_change_taken_as_resolved": "17%"}}}, "atoms_in_the_cell": {"Nb": 13, "O": 70, "Ta": 15}, "density_g_per_cm3": 6.008, "youngs_modulus_gpa": 86.652, "mean_coordination": 5.571, "mean_bond_length_angstrom": 1.95, "formation_energy_ev_per_atom": -2.945, "static_dielectric_constant": 23.391, "refractive_index": 2.154, "tauc_gap_ev": 4.25, "bulk_modulus_gpa": 69.664, "shear_modulus_gpa": 33.516, "electronic_dielectric_constant": 4.416, "hse06_gap_between_levels_at_gamma_ev": 4.166, "failures": [], "structure_from_the_learned_potential": {"cubic_cell_side_angstrom": 11.285, "positions_angstrom": {"Nb": [[11.089, 9.28, 6.28], [8.992, 11.106, 10.901], [5.923, 8.618, 0.259], [4.67, 6.861, 6.131], [4.488, 5.363, 1.048], [4.371, 1.05, 9.947], [1.549, 5.472, 10.098], [4.362, 3.723, 7.57], [7.744, 2.28, 8.391], [5.603, 9.249, 3.89], [2.022, 8.458, 4.088], [10.065, 4.393, 0.814], [3.269, 4.565, 4.153]], "O": [[7.578, 9.747, 7.345], [8.261, 7.551, 9.244], [4.745, 5.54, 7.536], [0.308, 4.284, 10.737], [6.873, 10.193, 4.776], [10.335, 8.952, 10.252], [10.232, 8.725, 4.399], [6.109, 3.218, 7.508], [1.587, 3.78, 4.383], [5.895, 1.13, 10.957], [4.137, 3.101, 3.373], [1.516, 9.955, 11.025], [1.521, 0.462, 2.039], [3.075, 4.985, 11.051], [9.316, 0.711, 3.335], [9.673, 8.264, 6.938], [6.234, 8.738, 2.289], [2.425, 9.259, 2.441], [4.725, 10.805, 3.162], [1.317, 9.88, 4.983], [2.773, 5.837, 5.657], [8.825, 3.544, 7.613], [7.828, 9.636, 11.188], [1.154, 7.083, 10.988], [5.798, 1.269, 5.308], [9.876, 7.965, 1.538], [0.268, 1.26, 4.211], [0.903, 7.196, 3.321], [3.148, 0.945, 4.561], [2.875, 8.483, 9.38], [7.28, 7.253, 0.404], [8.237, 1.099, 0.634], [8.246, 6.843, 3.253], [7.472, 2.983, 10.028], [0.929, 7.603, 5.955], [5.843, 7.788, 7.433], [3.25, 5.517, 2.52], [10.528, 5.375, 2.183], [0.754, 6.862, 8.63], [3.369, 7.897, 7.034], [6.184, 1.88, 2.361], [9.572, 5.893, 10.969], [3.491, 3.216, 6.011], [8.138, 1.119, 6.358], [8.881, 0.762, 9.286], [5.964, 5.462, 2.348], [4.731, 7.077, 0.401], [3.199, 0.941, 0.101], [5.435, 3.839, 0.41], [1.298, 1.655, 6.888], [10.852, 2.625, 1.496], [8.111, 6.079, 6.733], [5.649, 8.868, 9.705], [10.399, 11.023, 6.122], [9.92, 2.97, 5.285], [7.799, 4.438, 4.672], [10.493, 11.118, 0.812], [2.301, 4.921, 8.317], [10.096, 5.896, 4.759], [3.905, 2.66, 9.1], [6.238, 0.825, 8.237], [6.254, 7.473, 4.921], [3.87, 10.845, 8.987], [11.129, 4.932, 6.826], [0.635, 9.465, 8.011], [4.882, 10.168, 6.74], [5.039, 5.322, 4.858], [3.928, 8.159, 4.482], [4.421, 9.848, 0.602], [8.304, 3.745, 1.192]], "Ta": [[6.852, 5.851, 3.923], [6.844, 2.552, 0.722], [1.76, 1.997, 5.244], [0.931, 8.619, 9.718], [9.302, 4.702, 5.975], [1.291, 6.023, 6.976], [6.525, 11.123, 6.634], [4.33, 9.059, 8.314], [11.002, 0.984, 2.255], [7.891, 7.816, 7.522], [4.881, 1.34, 3.765], [9.044, 7.684, 11.152], [9.614, 1.148, 5.135], [10.191, 7.229, 3.342], [2.675, 10.544, 1.021]]}}, "structure_relaxed_by_dft": {"cubic_cell_side_angstrom": 11.17, "positions_angstrom": {"Nb": [[0.035, 9.298, 6.449], [9.043, 10.845, 10.709], [5.879, 8.537, 0.143], [4.547, 6.87, 6.025], [4.609, 5.29, 1.058], [4.319, 1.026, 9.869], [1.582, 5.352, 10.048], [4.256, 3.754, 7.579], [7.661, 2.3, 8.297], [5.235, 9.171, 3.703], [1.671, 8.37, 3.992], [9.965, 4.248, 0.74], [3.228, 4.45, 4.135]], "O": [[7.433, 9.689, 6.811], [8.225, 7.523, 8.912], [4.693, 5.543, 7.462], [0.359, 4.111, 10.591], [6.2, 10.571, 4.448], [10.216, 8.957, 10.165], [10.767, 8.736, 3.881], [6.022, 3.232, 7.598], [1.579, 3.619, 4.31], [5.846, 1.026, 10.896], [4.145, 2.933, 3.449], [1.589, 9.889, 11.074], [1.561, 0.548, 2.164], [3.106, 4.923, 10.973], [9.179, 0.648, 3.375], [9.602, 8.204, 6.613], [6.046, 8.699, 2.181], [2.184, 9.094, 2.383], [4.244, 10.701, 2.811], [1.439, 9.835, 5.269], [2.727, 5.736, 5.6], [8.661, 3.653, 7.527], [7.753, 9.494, 11.04], [1.088, 6.955, 11.022], [5.645, 1.561, 5.449], [9.792, 7.729, 1.369], [0.258, 1.162, 4.277], [1.023, 6.767, 3.304], [3.214, 0.769, 4.744], [2.912, 8.293, 9.449], [7.225, 7.1, 0.3], [8.268, 0.987, 0.611], [8.245, 7.013, 3.398], [7.494, 2.872, 9.993], [0.84, 7.5, 5.915], [5.713, 7.785, 7.283], [3.326, 5.354, 2.487], [10.431, 5.295, 2.071], [0.802, 6.795, 8.633], [3.202, 7.783, 7.026], [6.199, 1.688, 2.428], [9.471, 5.706, 10.708], [3.407, 3.181, 6.024], [8.016, 1.188, 6.352], [8.837, 0.688, 9.171], [6.008, 5.599, 2.376], [4.74, 6.984, 0.267], [3.196, 1.003, 0.185], [5.48, 3.73, 0.506], [1.213, 1.607, 6.91], [10.744, 2.554, 1.526], [7.792, 6.133, 6.21], [5.674, 8.889, 9.479], [10.211, 10.872, 6.188], [9.872, 2.958, 5.257], [7.806, 4.345, 4.444], [10.472, 10.925, 0.852], [2.318, 4.813, 8.26], [10.068, 5.843, 4.664], [3.836, 2.661, 9.103], [6.11, 0.81, 8.233], [6.06, 7.651, 4.789], [3.678, 10.744, 8.912], [10.96, 4.931, 6.838], [0.75, 9.434, 8.14], [4.708, 10.143, 6.695], [5.028, 5.336, 4.817], [3.666, 8.125, 4.423], [4.378, 9.719, 0.452], [8.238, 3.656, 1.234]], "Ta": [[6.879, 5.903, 4.007], [6.875, 2.346, 0.778], [1.804, 1.873, 5.289], [1.032, 8.529, 9.891], [9.222, 4.658, 5.841], [1.279, 5.985, 6.96], [6.282, 0.008, 6.527], [4.218, 8.985, 8.24], [10.885, 0.911, 2.289], [7.833, 7.839, 7.166], [4.89, 1.195, 3.804], [8.935, 7.503, 10.851], [9.534, 1.117, 5.145], [10.21, 7.071, 3.147], [2.799, 10.553, 1.214]]}}, "run_times": ["melt and quench on the learned potential PET-MAD-S 1.6, 5 runs (98 atoms): 6,275 to 10,199 s each on 4 vCPUs (AMD EPYC).", "r²SCAN+rVV10 relaxation in VASP, 6 runs (98 atoms): 433 to 1,455 s each on 16 vCPUs (AMD EPYC, Intel Xeon).", "r²SCAN response to a field in VASP, 4 runs (98 atoms): 1,919 to 2,686 s each on 16 vCPUs (AMD EPYC, Intel Xeon).", "r²SCAN+rVV10 force constants in VASP, 4 runs (98 atoms): 536 to 1,220 s each on 16 vCPUs (AMD EPYC, Intel Xeon).", "r²SCAN+rVV10 elastic constants in VASP, 6 runs (98 atoms): 798 to 1,574 s each on 16 vCPUs (AMD EPYC, Intel Xeon).", "HSE06 levels in VASP, 4 runs (98 atoms): 212 to 529 s each on 16 vCPUs (AMD EPYC, Intel Xeon).", "r²SCAN optical spectrum in VASP, 4 runs (98 atoms): 709 to 977 s each on 16 vCPUs (AMD EPYC).", "r²SCAN response to a field in VASP (again, by damped steps, as the Born charges had missed their sum rule) (98 atoms): 2,412 s on 16 vCPUs (Intel Xeon).", "melt and quench on the learned potential PET-MAD-S 1.6 (with VASP's single points, to correct its pressure) (98 atoms): 3,563 s on 4 vCPUs (Intel Xeon)."]}